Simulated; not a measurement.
{"material": "amorphous B₆₄Ca₃₆ oxide", "family": "silicate glasses and oxynitrides", "design": {"base": "B", "second": "Ca", "second_percent": 36, "third": null, "third_percent": 0, "fourth": null, "fourth_percent": 0, "nitrogen": 0}, "nominal_atomic_percent": {"B": 27.59, "Ca": 15.52, "O": 56.9}, "method": "One cell of this glass, which learned potentials quenched from the melt and DFT then relaxed. One cell's values scatter about the glass's. Springs kept the hot anions from pairing. So fast a quench leaves more disorder than a real glass has, and the composition may really crystallise or unmix. VASP then calculated the cells in r²SCAN+rVV10 at one k-point, without spin. A cell counts as relaxed if no force is over 0.15 eV/Å. A learned potential proposes how the ions follow a strain or a field, and directions in which it slides are pinned. That can leave one cell's modulus a fifth too high. The moduli are Voigt's averages, an upper bound. Neighbours are counted within 1.32 times the cation's usual distance to its three nearest anions, and their means are over the cations. The mean bond length averages each kind of bond's median. The formation energy is from the elements' crystals and molecules, whose runs had their own cutoff and k-meshes, with no correction. The electrons' responses are plain r²SCAN's. The spectrum is of independent electrons on a finer mesh, with the empty bands raised by HSE06's shift. Tauc's line is fitted where α is 30,000 to 200,000 per cm, and no gap is given where it ends well below the cells' lowest transitions. The index is at 633 nm, from ε∞ in a finite field, with that spectrum's dispersion.", "check_against_measurements": {"summary": "Against measurements on dense films and bulk glasses of oxides and oxynitrides, this method's mean error, and its root-mean-square error in a change, were: density 1% low and 5% (45 cases); Young's modulus 18% low and 21% (29 cases); index 1% high and 3% (34 cases); dielectric constant κ 3% low and 37% (76 cases); Tauc gap 13% low and 23% (31 cases, and 1 with no value). Over amorphous materials of all sorts, they were 1% high and 2% for 50 bond lengths, and 1% high and 13% for 53 coordination numbers. No formation energy or thermal conductivity was compared.", "properties": {"density": {"bar": "met", "least_change_taken_as_resolved": "12%"}, "Young's modulus": {"bar": "missed, with an error in a change of 21% (23% among films), against a bar of 11% and 64% for predicting no change", "least_change_taken_as_resolved": "26%"}, "refractive index": {"bar": "missed, with an error in a change of 4.1% among films, against a bar of 3.5% and 19% for predicting no change", "least_change_taken_as_resolved": "7%"}, "dielectric constant κ": {"bar": "missed, with an error in a change of 37% (45% among films), against a bar of 15% and 90% for predicting no change", "least_change_taken_as_resolved": "57%"}, "Tauc gap": {"bar": "missed, with an error in a change of 23%, against a bar of 9% and 39% for predicting no change", "least_change_taken_as_resolved": "26%"}, "mean bond length": {"bar": "missed, with an error in a change of 2.7% among films, against a bar of 2% and 22% for predicting no change", "least_change_taken_as_resolved": "4%"}, "mean coordination number": {"bar": "missed, with an error in a change of 13% (15% among films), against a bar of 10% and 69% for predicting no change", "least_change_taken_as_resolved": "17%"}}}, "atoms_in_the_cell": {"B": 28, "Ca": 15, "O": 57}, "density_g_per_cm3": 2.664, "youngs_modulus_gpa": 63.77, "mean_coordination": 4.349, "mean_bond_length_angstrom": 1.922, "formation_energy_ev_per_atom": -2.875, "bulk_modulus_gpa": 61.429, "shear_modulus_gpa": 24.028, "failures": [], "structure_from_the_learned_potential": {"cubic_cell_side_angstrom": 10.451, "positions_angstrom": {"B": [[8.492, 9.761, 5.491], [9.347, 8.96, 7.677], [6.274, 6.428, 2.109], [2.118, 0.234, 0.158], [10.245, 4.791, 3.624], [1.865, 0.953, 8.526], [5.116, 1.128, 5.02], [5.822, 4.138, 5.423], [2.195, 5.739, 8.318], [7.066, 8.64, 9.208], [4.701, 8.304, 5.23], [5.333, 4.469, 3.0], [2.653, 0.963, 4.905], [6.406, 1.936, 9.553], [6.178, 4.508, 9.46], [4.535, 1.386, 0.202], [10.175, 1.34, 2.098], [7.722, 5.105, 6.259], [2.741, 8.558, 1.484], [9.042, 0.916, 7.174], [0.549, 7.246, 3.922], [1.213, 3.231, 1.176], [4.852, 8.35, 2.745], [8.702, 8.163, 0.635], [0.957, 2.837, 4.5], [10.064, 9.364, 2.589], [6.412, 9.803, 4.186], [0.398, 4.55, 9.745]], "Ca": [[7.099, 0.165, 1.422], [5.125, 6.616, 7.877], [9.371, 1.881, 9.697], [8.444, 5.067, 1.202], [8.147, 2.488, 4.57], [0.223, 3.614, 6.922], [4.774, 10.101, 7.563], [8.301, 7.133, 4.592], [3.028, 5.661, 4.87], [3.666, 5.509, 0.794], [8.746, 6.374, 8.304], [1.061, 7.707, 9.96], [1.774, 8.621, 6.687], [3.445, 2.215, 2.526], [3.837, 3.147, 7.603]], "O": [[2.614, 10.303, 8.271], [8.376, 0.568, 5.992], [10.327, 2.295, 4.988], [1.15, 0.838, 9.831], [4.01, 4.51, 3.026], [2.231, 2.29, 4.547], [0.883, 2.142, 1.981], [2.767, 6.94, 8.509], [3.954, 0.836, 4.311], [7.503, 8.634, 0.102], [6.814, 3.249, 9.612], [4.992, 1.606, 9.339], [7.266, 0.942, 9.694], [5.063, 1.588, 6.277], [1.542, 5.293, 9.566], [6.295, 0.854, 4.28], [7.013, 3.889, 6.128], [7.493, 6.734, 2.518], [2.46, 3.606, 1.048], [7.029, 6.267, 6.436], [5.314, 1.68, 1.241], [9.357, 7.067, 0.227], [2.38, 7.279, 1.336], [9.849, 4.478, 8.89], [6.982, 5.587, 9.554], [8.98, 1.608, 1.577], [2.049, 0.028, 5.535], [4.037, 7.957, 6.349], [9.169, 4.134, 3.216], [4.706, 4.584, 5.967], [3.767, 9.098, 2.145], [6.038, 4.993, 1.895], [4.445, 7.698, 4.032], [1.409, 7.15, 4.908], [6.09, 3.937, 4.043], [9.076, 2.187, 7.524], [5.7, 9.26, 5.358], [10.26, 6.174, 3.402], [10.375, 8.085, 8.073], [9.203, 9.115, 1.539], [8.009, 8.556, 8.214], [1.797, 2.144, 7.92], [7.863, 9.457, 4.307], [5.763, 8.607, 8.914], [5.967, 9.262, 2.945], [3.269, 0.917, 0.458], [0.981, 4.228, 4.144], [9.065, 5.148, 6.159], [1.872, 9.479, 0.755], [0.021, 0.191, 2.806], [9.587, 10.372, 7.954], [0.059, 8.456, 3.481], [5.195, 7.198, 1.853], [4.831, 4.615, 9.213], [9.166, 8.784, 6.143], [2.204, 4.953, 7.229], [0.154, 3.859, 0.5]]}}, "structure_relaxed_by_dft": {"cubic_cell_side_angstrom": 10.422, "positions_angstrom": {"B": [[8.48, 9.731, 5.464], [9.325, 8.935, 7.655], [6.252, 6.421, 2.077], [2.092, 0.228, 0.172], [10.212, 4.787, 3.618], [1.837, 0.954, 8.513], [5.118, 1.121, 4.999], [5.814, 4.103, 5.401], [2.207, 5.737, 8.302], [7.038, 8.626, 9.191], [4.704, 8.271, 5.222], [5.318, 4.442, 2.975], [2.651, 0.956, 4.9], [6.394, 1.923, 9.509], [6.164, 4.498, 9.432], [4.518, 1.381, 0.182], [10.131, 1.363, 2.122], [7.712, 5.087, 6.234], [2.689, 8.524, 1.517], [9.032, 0.924, 7.147], [0.567, 7.234, 3.916], [1.216, 3.23, 1.181], [4.825, 8.319, 2.736], [8.679, 8.13, 0.647], [0.96, 2.828, 4.478], [10.036, 9.352, 2.601], [6.402, 9.775, 4.162], [0.406, 4.553, 9.728]], "Ca": [[7.09, 0.162, 1.426], [5.115, 6.603, 7.865], [9.332, 1.9, 9.671], [8.419, 5.041, 1.189], [8.129, 2.466, 4.517], [0.235, 3.618, 6.894], [4.736, 10.069, 7.553], [8.277, 7.102, 4.574], [3.033, 5.632, 4.854], [3.643, 5.495, 0.776], [8.724, 6.357, 8.272], [1.049, 7.686, 9.94], [1.76, 8.592, 6.671], [3.44, 2.187, 2.513], [3.83, 3.14, 7.587]], "O": [[2.574, 10.26, 8.276], [8.354, 0.567, 5.97], [10.299, 2.286, 4.967], [1.126, 0.859, 9.829], [3.994, 4.501, 3.005], [2.238, 2.29, 4.542], [0.879, 2.152, 2.0], [2.777, 6.939, 8.506], [3.95, 0.823, 4.302], [7.482, 8.606, 0.112], [6.811, 3.238, 9.571], [4.978, 1.6, 9.286], [7.25, 0.923, 9.659], [5.06, 1.583, 6.259], [1.557, 5.285, 9.549], [6.291, 0.856, 4.246], [7.017, 3.867, 6.089], [7.47, 6.736, 2.49], [2.47, 3.575, 1.022], [7.008, 6.246, 6.417], [5.303, 1.695, 1.219], [9.332, 7.029, 0.232], [2.331, 7.242, 1.367], [9.834, 4.474, 8.863], [6.964, 5.584, 9.529], [8.933, 1.643, 1.599], [2.038, 0.028, 5.533], [4.029, 7.948, 6.344], [9.129, 4.134, 3.213], [4.704, 4.557, 5.954], [3.717, 9.066, 2.181], [6.027, 4.976, 1.874], [4.459, 7.645, 4.028], [1.431, 7.13, 4.899], [6.068, 3.891, 4.015], [9.065, 2.196, 7.501], [5.699, 9.238, 5.342], [10.231, 6.169, 3.399], [10.349, 8.049, 8.054], [9.192, 9.09, 1.539], [7.983, 8.547, 8.192], [1.785, 2.146, 7.904], [7.858, 9.424, 4.273], [5.732, 8.588, 8.899], [5.942, 9.235, 2.925], [3.267, 0.881, 0.446], [0.982, 4.22, 4.126], [9.057, 5.153, 6.131], [1.828, 9.451, 0.778], [10.414, 0.215, 2.831], [9.587, 10.35, 7.922], [0.08, 8.448, 3.484], [5.164, 7.183, 1.818], [4.814, 4.6, 9.185], [9.15, 8.75, 6.121], [2.205, 4.953, 7.208], [0.155, 3.872, 0.519]]}}, "run_times": ["melt and quench on the learned potential PET-MAD-S 1.6, 3 runs (102 atoms): 3,589 to 3,899 s each on 4 vCPUs (Intel Xeon).", "r²SCAN+rVV10 relaxation in VASP, 6 runs (100 to 102 atoms): 238 to 2,622 s each on 16 vCPUs (AMD EPYC, Intel Xeon).", "r²SCAN response to a field in VASP, 4 runs (100 to 102 atoms): 659 to 5,203 s each on 16 vCPUs (AMD EPYC, Intel Xeon).", "r²SCAN+rVV10 force constants in VASP, 4 runs (100 to 102 atoms): 600 to 981 s each on 16 vCPUs (AMD EPYC).", "r²SCAN+rVV10 elastic constants in VASP, 6 runs (100 to 102 atoms): 822 to 1,180 s each on 16 vCPUs (AMD EPYC, Intel Xeon).", "HSE06 levels in VASP, 4 runs (100 to 102 atoms): 129 to 173 s each on 16 vCPUs (AMD EPYC).", "r²SCAN optical spectrum in VASP, 4 runs (100 to 102 atoms): 381 to 1,322 s each on 16 vCPUs (AMD EPYC, Intel Xeon).", "melt and quench on the learned potential PET-MAD-S 1.6 (with VASP's single points, to correct its pressure), 3 runs (100 to 102 atoms): 3,447 to 8,319 s each on 4 vCPUs (AMD EPYC, Intel Xeon)."]}